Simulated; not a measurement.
{"formula": "Sr5CaTe6", "space_group": "C2/m", "property": "surface energy and band edges", "of": {"face": "(1 0 -1)", "termination": "Sr5CaTe6, with Sr5CaTe6 at 3.31 Å beneath it as cut"}, "method": {"name": "r²SCAN+rVV10 on a slab, with HSE06 for the band edges that are marked so", "program": "dft", "known_error": "In our tests on ten faces, ionisation energies were on average 0.4 eV off in HSE06 and 0.8 in r²SCAN, and up to 1.1 and 1.7 too low (MgO), and seven faces' affinities 0.3 and 0.4 eV off on average, and up to 0.9 and 1.2; the surface energy is untested."}, "notes": ["The cut breaks 7.6 Sr–Te (3.30 to 3.37 Å) and 1.5 Ca–Te (3.24 Å) bonds per nm², for the two new faces together.", "The slab is bare and stoichiometric. A learned potential (PET-OMat) chose its cut and starting positions, from which r²SCAN+rVV10 relaxed it, with its middle held. A reconstruction may have been missed.", "The remaining notes are on the crystal's structure and ground state.", "The gap in r²SCAN+rVV10 is typically 20 to 30% too narrow, by our tests.", "With spin–orbit coupling a gap in r²SCAN+rVV10 is usually too narrow, so it needn't be nearer the real one than the gap without."], "structure": {"cell": {"a": 8.102, "b": 14.033, "c": 8.101, "beta": 109.48}, "sites": [["Sr", "2a", 0, 0, 0], ["Sr", "4g", 0, 0.3318, 0], ["Sr", "4h", 0, 0.1662, 0.5], ["Ca", "2d", 0, 0.5, 0.5], ["Te", "4i", 0.2561, 0, 0.7462], ["Te", "8j", 0.2449, 0.3368, 0.7455]], "relaxed_in": "r²SCAN+rVV10", "starting_structure": "a calculated one from the Alexandria database", "slab": {"atoms": 72, "thickness_A": 19.8, "surface_cell": {"a": 9.35, "b": 14.03, "gamma": 90.0}}}, "values": {"surface_energy_J_per_m2": 0.43, "ionisation_energy_eV": 4.68, "electron_affinity_eV": 2.63, "ionisation_energy_hse06_eV": 4.87, "electron_affinity_hse06_eV": 2.45, "gap_at_face_eV": 2.05, "tensile_surface_stress_averaged_over_directions_N_per_m": 0.6, "outer_atoms_move_out_from_slab_middle_A": {"Te": 0.06, "Sr": -0.07, "Ca": -0.19}}, "ground_state": {"method": "r²SCAN+rVV10", "program": "dft", "energy_above_hull_meV_per_atom": 6, "magnetic_order": "none"}, "notes_on_the_results": {"notes": ["The values leave out spin–orbit coupling, which takes the crystal's gap from 2.05 to 1.77 eV, and can move both band edges."]}, "run_times": {"this_property": ["The learned potential PET-OMat, first guess at the structure, which DFT may not use (12 atoms): 11 s on 4 vCPUs (Intel Xeon).", "The learned potential PET-OMat, screening and relaxations of candidate slabs, 3 runs (at most 128 atoms): from 33 s (1 face) to 5.4 min (17 faces) on 16 vCPUs (AMD EPYC), summing to 6.5 min.", "r²SCAN+rVV10 relaxation in a fixed cell, 6 runs (4 k-points, cell with vacuum): from 16 s (24 atoms, 4 steps) to 73 s (72 atoms, 5 steps) on 16 vCPUs (AMD EPYC), summing to 4.8 min.", "r²SCAN+rVV10 single point, 8 runs (cell with vacuum): from 16 s (24 atoms, 9 k-points) to 53 s (72 atoms, 6 k-points) on 16 vCPUs (AMD EPYC), summing to 4.0 min.", "r²SCAN+rVV10 single point, 4 runs: from 19 s (12 atoms, 48 k-points) to 28 s (24 atoms, 4 k-points, cell with vacuum) on 4 vCPUs (AMD EPYC), summing to 86 s.", "r²SCAN+rVV10 single point with band energies, 3 runs (cell with vacuum): from 51 s (36 atoms, 9 k-points, bands at 20 k-points) to 3.0 min (72 atoms, 4 k-points, bands at 14 k-points) on 16 vCPUs (AMD EPYC), summing to 6.3 min.", "r²SCAN+rVV10 single point with band energies (12 atoms, 3×3×3 k-mesh, bands at 1 k-point): 12 s on 4 vCPUs (AMD EPYC).", "HSE06 single point with band energies (12 atoms, 3×3×3 k-mesh, bands at 5 k-points): 27 s on 16 vCPUs (AMD EPYC).", "HSE06 single point, 3 runs (cell with vacuum): from 21 s (24 atoms, 4 k-points) to 87 s (48 atoms, 2 k-points) on 16 vCPUs (AMD EPYC), summing to 3.2 min.", "Together these used 6.9 vCPU-hours.", "These runs were for 3 cuts of its faces together."]}}